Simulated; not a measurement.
{"formula": "NbS2", "space_group": "P6_3mc", "property": "electric field gradients and quadrupole couplings", "method": {"name": "r²SCAN+rVV10", "program": "dft", "known_error": "In our tests on 74 crystals, none a known magnet or with a U, 83 quadrupole couplings lay typically 10% from the measured ones, but small ones can be far off, and in four salts with nearly degenerate d orbitals Fe's Mössbauer splittings were mostly 1.6 to 3 times too large."}, "notes": ["The gradients are for atoms at rest. Vzz is the tensor's principal value of largest size. A coupling is the size of eQVzz/h, for the isotope's tabulated quadrupole moment Q (Stone, IAEA, INDC(NDS)-0833, 2021). A site's number counts its element's sites in the structure's order.", "The gradients are those of the magnetic state, whose order, uneven filling of the orbitals or slight distortion can give a site a gradient or an asymmetry that the structure's symmetry forbids. Where it makes a site's atoms differ, the largest is given. An NQR line leaves out the hyperfine field of that order, which would split it.", "The remaining notes are on the crystal's structure and ground state.", "r²SCAN+rVV10 can give a metal moments that are too large, or that the real one lacks, and can choose the wrong order."], "caution": "Some of these results are doubtful; see the notes after them.", "values": {"sites": {"Nb1": {"Vzz_1e21_V_per_m2": -7.69, "asymmetry": 0.01, "Vzz_axis": "along c", "isotope": "93Nb", "quadrupole_coupling_size_MHz": 59.5, "highest_NQR_line_MHz": 9.91}, "Nb2": {"Vzz_1e21_V_per_m2": -7.74, "asymmetry": 0.01, "Vzz_axis": "along c", "isotope": "93Nb", "quadrupole_coupling_size_MHz": 59.9, "highest_NQR_line_MHz": 9.98}, "S1": {"Vzz_1e21_V_per_m2": -3.11, "asymmetry": 0.0, "isotope": "33S", "quadrupole_coupling_size_MHz": 5.22, "highest_NQR_line_MHz": 2.61}, "S2": {"Vzz_1e21_V_per_m2": -3.37, "asymmetry": 0.0, "isotope": "33S", "quadrupole_coupling_size_MHz": 5.65, "highest_NQR_line_MHz": 2.83}, "S3": {"Vzz_1e21_V_per_m2": -3.21, "asymmetry": 0.0, "isotope": "33S", "quadrupole_coupling_size_MHz": 5.38, "highest_NQR_line_MHz": 2.69}, "S4": {"Vzz_1e21_V_per_m2": -3.54, "asymmetry": 0.0, "isotope": "33S", "quadrupole_coupling_size_MHz": 5.94, "highest_NQR_line_MHz": 2.97}}}, "structure": {"cell": {"a": 3.344, "c": 24.356}, "sites": [["Nb", "2b", "1/3", "2/3", 0], ["Nb", "2b", "1/3", "2/3", 0.2485], ["S", "2a", 0, 0, 0.0638], ["S", "2a", 0, 0, 0.4358], ["S", "2b", "1/3", "2/3", 0.6846], ["S", "2b", "1/3", "2/3", 0.8126]], "relaxed_in": "r²SCAN+rVV10", "starting_structure": "a calculated one from the Alexandria database"}, "ground_state": {"method": "r²SCAN+rVV10", "program": "dft", "energy_above_hull_meV_per_atom": 0, "magnetic_order": "ferromagnetic", "kind_of_order_is_decided_in_this_method": false}, "notes_on_the_results": {"notes": ["By Löwdin's projections, Nb1's d orbitals hold 3.99 electrons, and dxy + dx²−y² − (dxz + dyz)/2 − dz² is +0.02, with z along the axis of Vzz; Nb2's d orbitals hold 3.99 electrons, and dxy + dx²−y² − (dxz + dyz)/2 − dz² is +0.02, with z along the axis of Vzz. These counts move charge from anions to cations, so they compare only between sites with like neighbours, and to about 0.03 electron. A positive imbalance makes Vzz more positive, but uneven p orbitals, which aren't counted, often outweigh it.", "At S1, S2, S3 and S4, a coarser mesh of k-points may change the gradient by up to a quarter, or by 0.04 × 10²¹ V/m² where it is small.", "The remaining notes are on the crystal's structure and ground state.", "The crystal's relaxation moved far from the starting structure.", "The crystal's relaxation began in space group C222_1 with 12 atoms in the primitive cell, and didn't keep that symmetry, though it ended within 0.03 Å of some that it had lacked.", "The magnetic order is undecided, since the lowest states are too close to rank with confidence."]}, "run_times": {"this_property": ["r²SCAN+rVV10 single point with electric field gradients, 2 runs (12 atoms, spin-polarised): 2.2 min (450 k-points) and 3.7 min (912 k-points) on 16 vCPUs (AMD EPYC).", "r²SCAN+rVV10 single point (12 atoms, 450 k-points, spin-polarised): 2.4 min on 16 vCPUs (AMD EPYC).", "Together these used 2.2 vCPU-hours."]}}